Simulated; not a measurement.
{"formula": "Pb2SiO4", "space_group": "C2/c", "property": "electric field gradients and quadrupole couplings", "method": {"name": "r²SCAN", "program": "dft", "known_error": "In our tests on 74 crystals, 83 quadrupole couplings of various elements lay typically 10% from the measured ones, and within 25% four times in five, though small ones can be far off."}, "notes": ["The gradients are for atoms at rest. Vzz is the tensor's principal value of largest size. A coupling is the size of eQVzz/h, for the isotope's tabulated quadrupole moment Q (Stone, IAEA, INDC(NDS)-0833, 2021). A site's number counts its element's sites in the structure's order.", "Spin–orbit coupling is left out, which can move the gradients at and beside Pb. In our tests it moved some heavy elements' by next to nothing, and Bi's in Bi₂Se₃ by over half.", "We haven't compared a gradient at Pb1, Pb2, Pb3 and Pb4 with measurement, so the known error doesn't cover it.", "The remaining notes are on the crystal's structure and ground state.", "The gap in r²SCAN is typically 20 to 30% too narrow, by our tests.", "With spin–orbit coupling a gap in r²SCAN is usually too narrow, so it needn't be nearer the real one than the gap without."], "caution": "Some of these results are doubtful; see the notes after them.", "values": {"sites": {"Pb1": {"Vzz_1e21_V_per_m2": -38.5, "asymmetry": 0.52}, "Pb2": {"Vzz_1e21_V_per_m2": -37.5, "asymmetry": 0.89}, "Pb3": {"Vzz_1e21_V_per_m2": -42.8, "asymmetry": 0.21}, "Pb4": {"Vzz_1e21_V_per_m2": -43.8, "asymmetry": 0.08}, "Si1": {"Vzz_1e21_V_per_m2": 2.71, "asymmetry": 0.89}, "Si2": {"Vzz_1e21_V_per_m2": 2.6, "asymmetry": 0.85}, "O1": {"Vzz_1e21_V_per_m2": 8.87, "asymmetry": 0.08, "Vzz_axis": "at 18° to its shortest bond (to Si)", "isotope": "17O", "quadrupole_coupling_size_MHz": 5.49, "highest_NQR_line_MHz": 1.65}, "O2": {"Vzz_1e21_V_per_m2": 8.77, "asymmetry": 0.11, "Vzz_axis": "at 18° to its shortest bond (to Si)", "isotope": "17O", "quadrupole_coupling_size_MHz": 5.43, "highest_NQR_line_MHz": 1.63}, "O3": {"Vzz_1e21_V_per_m2": 9.28, "asymmetry": 0.05, "Vzz_axis": "along b (towards a neighbouring Si)", "isotope": "17O", "quadrupole_coupling_size_MHz": 5.74, "highest_NQR_line_MHz": 1.72}, "O4": {"Vzz_1e21_V_per_m2": 4.5, "asymmetry": 0.61, "Vzz_axis": "towards a neighbouring Si", "isotope": "17O", "quadrupole_coupling_size_MHz": 2.79, "highest_NQR_line_MHz": 0.787}, "O5": {"Vzz_1e21_V_per_m2": 4.59, "asymmetry": 0.56, "Vzz_axis": "at 17° to its shortest bond (to Si)", "isotope": "17O", "quadrupole_coupling_size_MHz": 2.84, "highest_NQR_line_MHz": 0.808}, "O6": {"Vzz_1e21_V_per_m2": 4.56, "asymmetry": 0.29, "Vzz_axis": "at 13° to its shortest bond (to Si)", "isotope": "17O", "quadrupole_coupling_size_MHz": 2.82, "highest_NQR_line_MHz": 0.833}, "O7": {"Vzz_1e21_V_per_m2": 4.58, "asymmetry": 0.28, "Vzz_axis": "at 13° to its shortest bond (to Si)", "isotope": "17O", "quadrupole_coupling_size_MHz": 2.83, "highest_NQR_line_MHz": 0.837}, "O8": {"Vzz_1e21_V_per_m2": 1.56, "asymmetry": 0.65, "Vzz_axis": "at 18° to its shortest bond (to Pb)", "isotope": "17O", "quadrupole_coupling_size_MHz": 0.963, "highest_NQR_line_MHz": 0.27}, "O9": {"Vzz_1e21_V_per_m2": 1.5, "asymmetry": 0.83, "Vzz_axis": "towards a neighbouring Pb", "isotope": "17O", "quadrupole_coupling_size_MHz": 0.929, "highest_NQR_line_MHz": 0.253}}}, "structure": {"cell": {"a": 12.248, "b": 7.603, "c": 19.499, "beta": 96.94}, "sites": [["Pb", "8f", 0.1207, 0.1255, 0.4834], ["Pb", "8f", 0.1242, 0.3761, 0.9911], ["Pb", "8f", 0.1995, 0.1231, 0.1552], ["Pb", "8f", 0.2323, 0.3736, 0.6572], ["Si", "8f", 0.0234, 0.1595, 0.8305], ["Si", "8f", 0.0234, 0.4106, 0.3305], ["O", "4e", 0, 0.3428, 0.25], ["O", "4e", 0, 0.9082, 0.25], ["O", "8f", 0.031, 0.3746, 0.8283], ["O", "8f", 0.079, 0.3557, 0.1281], ["O", "8f", 0.0797, 0.106, 0.6288], ["O", "8f", 0.1388, 0.0866, 0.8688], ["O", "8f", 0.1393, 0.3389, 0.3688], ["O", "8f", 0.2031, 0.376, 0.543], ["O", "8f", 0.2047, 0.1265, 0.0428]], "relaxed_in": "r²SCAN", "starting_structure": "a calculated one from the Materials Cloud three-dimensional crystals database, as copied in the data set Massive Atomic Diversity"}, "ground_state": {"method": "r²SCAN", "program": "dft", "energy_above_hull_meV_per_atom": 0, "magnetic_order": "none"}, "notes_on_the_results": {"notes": ["By Löwdin's projections, O1's p orbital along the axis of Vzz holds 1.58 electrons, and the two across it 1.81 each on average; O2's p orbital along the axis of Vzz holds 1.59 electrons, and the two across it 1.81 each on average; O3's p orbital along the axis of Vzz holds 1.59 electrons, and the two across it 1.82 each on average. These counts move charge from anions to cations, so they compare only between sites with like neighbours, and to about 0.03 electron. In our tests such counts followed large changes of a gradient, but not always those of about 10%.", "Where the asymmetry is near 1, Vzz's sign and axis say little.", "The remaining notes are on the crystal's structure and ground state.", "The ground state's band edges weren't searched for again with spin–orbit coupling, so its gap with that may be too wide."]}, "run_times": {"this_property": ["r²SCAN single point with electric field gradients (56 atoms, 42 k-points): 80 s on 16 vCPUs (Intel Xeon).", "r²SCAN single point (56 atoms, 42 k-points): 1.8 min on 16 vCPUs (Intel Xeon).", "Together these used 50 vCPU-minutes."]}}